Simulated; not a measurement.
{"formula": "CaSn4Te5", "space_group": "Immm", "property": "electronic permittivity and Born charges", "method": {"name": "HSE06 perturbation theory, with the ions held, on the structure from r²SCAN+rVV10", "program": "dft", "known_error": "In our tests of HSE06 on 19 crystals without moments, the electronic permittivity was typically 2% from the measured one, and at worst 35% too low."}, "notes": ["The structure's stability wasn't tested in HSE06.", "The remaining notes are on the crystal's structure and ground state.", "The ground state's two gaps alone don't show whether spin–orbit coupling has inverted the bands.", "With spin–orbit coupling a gap in r²SCAN+rVV10 is usually too narrow, unless the bands are inverted, so it needn't be nearer the real one than the gap without."], "caution": "Some of these results are doubtful; see the notes after them.", "values": {"electronic_permittivity": null, "refractive_index": null, "principal_refractive_indices": null, "birefringence": null, "reflectance_below_the_gap": null, "electronic_polarisability_Å3_per_formula_unit": null, "electronic_permittivity_tensor": null, "born_charges_e": null}, "structure": {"cell": {"a": 4.485, "b": 6.333, "c": 22.481}, "sites": [["Ca", "2a", 0, 0, 0], ["Sn", "4i", 0, 0, 0.2009], ["Sn", "4i", 0, 0, 0.3999], ["Te", "2d", 0.5, 0, 0.5], ["Te", "4j", 0.5, 0, 0.1003], ["Te", "4j", 0.5, 0, 0.3005]], "relaxed_in": "r²SCAN+rVV10", "starting_structure": "a calculated one from the Alexandria database"}, "ground_state": {"method": "r²SCAN+rVV10", "program": "dft", "energy_above_hull_meV_per_atom": 19, "magnetic_order": "none"}, "notes_on_the_results": {"notes": ["The numbers that follow are only as calculated, and are too unsure to count as results. The response to a field didn't converge with the k-points of our usual mesh, and no finer one was run.", "Electronic permittivity ε∞, with the ions held: 22.98 along a, 28.34 along b and 21.48 along c, with a mean of 24.27. Well below the gap and above the vibrations, the mean gives a refractive index of 4.926, and the birefringence is 0.689.", "Born charges in e, as means over directions: Ca +2.35 (principal values +1.43, +2.17 and +3.44), Sn1 +5.92 (principal values +4.54, +6.06 and +7.16), Sn2 +6.74, Te1 −5.08 (principal values −7.07, −6.51 and −1.65), Te2 −5.25 (principal values −7.12, −4.41 and −4.22), Te3 −6.05 (principal values −6.99, −6.21 and −4.95).", "Where the gap without exact exchange is narrow or closed, as it is here, HSE06's electronic permittivity can be far off.", "Spin–orbit coupling may invert the bands, and these values, which leave it out, could then be far off.", "The remaining notes are on the crystal's structure and ground state.", "In r²SCAN+rVV10, a gap as narrow as this crystal's is often half the real one, or less."]}, "run_times": {"this_property": ["HSE06 single point (10 atoms, 25 k-points): 30 s on 16 vCPUs (Intel Xeon).", "HSE06 DFPT permittivity and Born charges with their ground state (10 atoms, 25 k-points): 15 min on 32 vCPUs (Intel Xeon).", "Together these used 8.4 vCPU-hours."]}}